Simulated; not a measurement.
{"material": "amorphous SiO₂/largely crystalline HfO₂ with an oxide layer of 75% Zr and 25% Gd", "family": "dipole layers between amorphous silica and largely crystalline hafnia", "design": {"dopant": "Gd", "codopant": "Zr", "share": 75}, "added_cations_1e14_per_cm2": {"Gd": 1.81, "Zr": 5.44}, "method": "Learned potentials made this structure. NEP89 quenched the two films, and PET-MAD relaxed them, and then, with every mass set to 25 u, melted the middle of the stack at 5000 K, held it at 3200 K for 4.5 ps, cooled it to 1400 K in 9 ps and then to 100 K, and relaxed it. r²SCAN in VASP at 420 eV (PAW, Γ point, dipole correction) then relaxed it for up to 12 steps, towards 0.12 eV/Å. Atoms tagged 0 stayed where the potentials put them, and those tagged 2 moved as one body. A threshold shift is the vacuum step of a blank, which is the same stack with a layer of HfO₂, less this stack's. The learned potential is poor for open 4f shells, so it melted Y in place of Gd, and only the DFT relaxation tells the two apart. There Gd is trivalent, with its 4f electrons held in the core, so their levels are left out of the gap. Our DFT code has no PAW file of Eu, Gd or Yb with 4f in the core, so VASP calculated these cells. The undoped ones are our DFT code's.", "check_against_measurements": "This method missed its check: for six elements, differences between mean shifts were 0.32 V off, where 0.25 was allowed and predicting no change gives 0.44. That supports a large change's direction, and not its size. The other quantities are unchecked. Measured with Gd alone, in other stacks: about −0.35 V from a cap of unknown dose, though +0.11 V without the gate's silicon overlayer (Caraveo-Frescas et al., Applied Physics Letters, 2012). No measured shift was compared for Zr.", "limits": "There is no silicon channel, gate metal or fixed charge, and the layer was put at the interface by hand. The potentials have no explicit long-range electrostatics. PET-MAD's energies favour large dipoles more than r²SCAN's do, so it probably exaggerates differences between layers. The slab's free faces can set its gap. The melt's height is fixed by an assumed volume for each oxide, which the added thickness mostly repeats.", "note": "This is one small glass. Its step scatters from glass to glass by 0.6 to 1.2 V, depending on the layer, so only the mean of many is a prediction. A state's shares are of its weight inside VASP's PAW spheres, and another division would give other shares.", "zero_of_the_shifts": "The blank only adds HfO₂ to HfO₂, which should shift nothing, yet its vacuum step lies 0.26 ± 0.05 V from that of the stack with no layer, for an unknown cause. So the zero of these shifts is unsure by about that much, and those from the blank were mostly more negative than the measured ones. This layer's mean shift is negative from the blank and positive from the stack with no layer, so the calculation doesn't show which way it moves a threshold.", "threshold_shift_of_all_cells_V": {"mean": -0.094, "standard_error": 0.072, "cells": 128, "mean_from_the_stack_with_no_layer": 0.171}, "r2SCAN": {"vacuum_step_hafnia_less_silica_eV": -1.749, "slab_gap_eV": 3.73, "highest_filled_state_shares": {"O": 0.94, "Si": 0.0, "Hf": 0.04, "Zr": 0.02, "Gd": 0.0}, "lowest_empty_state_shares": {"O": 0.15, "Si": 0.0, "Hf": 0.43, "Zr": 0.41, "Gd": 0.01}, "threshold_shift_V": 0.52, "largest_force_left_eV_per_angstrom": 0.85, "dopants": {"Gd": {"effective_coordination_number": 4.78, "oxygen_bond_angstrom": 2.255, "share_of_its_oxygens_on_Si": 0.45, "share_of_its_oxygens_on_Hf": 0.36}, "Zr": {"effective_coordination_number": 5.08, "oxygen_bond_angstrom": 2.07, "share_of_its_oxygens_on_Si": 0.26, "share_of_its_oxygens_on_Hf": 0.63}}, "Si_O_Si_bridges": 43, "oxygens_on_one_Si": 10, "O_O_bonds": 0}, "structure_from_the_learned_potentials": {"cell_angstrom": [10.5, 10.5, 29.0], "elements": "O Si O O Si Si O O O O O Si O Si O Si O O Si O O O O Si Si O Si O Si O Si O O O Si Si O O Si O O O Si O Si O Si Si Si O O O Si Si O O O Si O O O O O O O Si O O O O O O O O O Hf Hf O O O O O O O O Hf O O O O O O O Hf O O O O O O Hf Hf O O O O Hf O Hf Hf O O O Hf Hf O O O O Hf O O O Hf O Hf O O O Hf Hf Hf O Hf O Hf O Hf Hf Hf Hf O O Hf O Zr O O Zr O O O O Gd Zr O Zr O O Zr O O O O Zr O Gd", "tags": "10000011001001100010110110111100101010111001000100110000111000100000101021221112222212211222121221111221111112211112122111212222222222111122111111111111111111111111111", "positions_angstrom": [[8.424, 9.195, 9.528], [5.124, 1.172, 6.138], [5.323, 3.706, 8.476], [8.865, 1.651, 5.841], [7.66, 2.62, 6.36], [10.136, 1.412, 6.811], [7.243, 3.185, 12.442], [3.691, 0.378, 10.404], [8.237, 4.099, 6.108], [4.528, 6.225, 8.482], [3.481, 6.592, 14.426], [8.641, 9.618, 7.968], [7.549, 8.554, 5.116], [3.395, 0.834, 11.945], [1.803, 4.564, 12.003], [0.167, 6.698, 8.502], [8.772, 8.165, 7.266], [3.753, 8.69, 8.943], [2.885, 9.977, 9.316], [9.89, 0.076, 7.69], [9.636, 4.435, 9.973], [4.52, 0.478, 13.027], [0.75, 8.021, 7.706], [2.243, 7.326, 13.656], [1.409, 9.201, 11.667], [2.434, 0.303, 8.002], [7.529, 8.033, 10.315], [7.487, 8.409, 11.862], [2.267, 3.526, 10.891], [3.242, 4.207, 9.792], [5.025, 7.752, 8.527], [9.002, 6.321, 5.298], [6.338, 1.911, 10.225], [10.246, 2.674, 7.84], [9.924, 5.933, 13.848], [6.013, 2.256, 8.673], [10.396, 9.034, 12.106], [3.163, 4.462, 7.079], [10.081, 2.945, 9.522], [0.964, 1.344, 16.743], [7.797, 0.733, 12.213], [3.552, 1.296, 5.758], [1.809, 5.321, 6.776], [2.03, 0.02, 12.45], [9.44, 5.14, 6.326], [1.423, 5.681, 8.33], [2.34, 0.419, 6.392], [9.371, 5.834, 10.715], [8.935, 7.883, 5.658], [7.305, 10.165, 7.244], [1.56, 9.446, 10.088], [9.461, 5.772, 12.31], [4.047, 4.688, 8.471], [1.264, 8.144, 6.157], [5.156, 1.198, 7.776], [0.493, 4.634, 6.056], [6.078, 8.068, 9.661], [7.593, 2.062, 11.3], [8.958, 2.082, 10.348], [9.471, 5.82, 7.804], [0.996, 1.225, 5.986], [10.416, 8.448, 5.253], [7.966, 6.469, 10.223], [2.024, 6.709, 5.91], [6.22, 2.295, 5.648], [6.49, 9.203, 6.195], [7.465, 2.416, 7.964], [5.609, 8.139, 7.051], [10.428, 6.916, 10.07], [2.268, 9.375, 5.87], [1.078, 2.703, 10.11], [5.518, 10.246, 5.461], [4.354, 5.105, 23.834], [2.781, 6.826, 17.666], [6.838, 10.354, 22.066], [8.313, 3.354, 23.453], [9.448, 6.822, 19.742], [3.063, 8.601, 19.601], [8.22, 8.586, 19.58], [1.588, 3.351, 22.067], [4.356, 8.603, 23.83], [6.835, 3.355, 22.07], [9.56, 3.362, 21.866], [4.356, 1.604, 23.831], [5.336, 1.677, 20.285], [5.723, 5.105, 22.36], [4.313, 10.356, 21.873], [2.854, 3.232, 18.445], [3.081, 2.431, 11.858], [1.588, 6.85, 22.069], [1.914, 1.599, 23.881], [9.608, 1.606, 23.819], [6.326, 1.702, 15.526], [0.475, 5.101, 22.352], [6.008, 3.42, 18.169], [7.168, 8.605, 23.882], [1.913, 5.098, 23.882], [8.291, 5.103, 19.081], [5.639, 0.02, 18.216], [5.466, 6.764, 18.102], [4.498, 3.453, 19.682], [0.478, 8.6, 22.35], [4.31, 6.856, 21.875], [8.262, 1.599, 19.363], [0.206, 8.459, 20.23], [5.507, 5.142, 20.238], [9.347, 3.41, 19.763], [0.184, 3.473, 18.239], [8.883, 8.607, 15.907], [0.478, 1.6, 22.349], [7.169, 1.603, 23.88], [5.577, 8.552, 20.129], [6.798, 4.82, 15.761], [9.294, 10.329, 19.774], [4.17, 6.852, 19.722], [1.914, 8.602, 23.881], [8.652, 2.577, 16.724], [6.837, 6.854, 22.071], [1.591, 10.351, 22.064], [1.652, 5.047, 18.235], [9.717, 4.542, 14.642], [0.385, 10.353, 18.676], [9.607, 5.106, 23.826], [1.41, 1.721, 18.634], [9.608, 8.602, 23.822], [8.314, 6.852, 23.454], [4.308, 3.359, 21.876], [9.561, 6.855, 21.865], [7.166, 5.104, 23.884], [3.059, 3.35, 23.46], [8.314, 10.352, 23.451], [5.725, 1.603, 22.359], [9.564, 10.354, 21.865], [3.06, 10.35, 23.457], [0.307, 6.729, 18.297], [6.813, 5.306, 17.624], [1.556, 4.486, 16.272], [1.37, 8.562, 18.352], [3.06, 6.85, 23.46], [5.726, 8.604, 22.359], [4.381, 10.339, 19.792], [0.123, 5.073, 20.255], [4.592, 3.694, 14.107], [3.542, 7.876, 16.118], [0.239, 8.858, 16.588], [0.04, 3.153, 15.896], [2.231, 8.676, 14.625], [2.989, 5.263, 19.781], [6.411, 3.43, 14.338], [2.639, 9.5, 16.963], [0.148, 1.781, 20.268], [7.88, 7.281, 17.212], [2.282, 7.881, 12.147], [5.678, 10.326, 14.666], [8.669, 9.624, 12.866], [2.814, 0.911, 19.653], [6.589, 8.671, 18.156], [9.889, 10.167, 14.621], [7.509, 9.322, 14.531], [7.164, 1.596, 17.471], [1.045, 6.258, 13.915], [7.99, 10.064, 17.309], [9.215, 7.213, 14.52], [5.292, 8.72, 16.178], [1.16, 10.421, 15.328], [1.159, 2.262, 14.486], [2.475, 4.065, 13.969]]}, "structure_after_r2SCAN": {"cell_angstrom": [10.5, 10.5, 29.0], "elements": "O Si O O Si Si O O O O O Si O Si O Si O O Si O O O O Si Si O Si O Si O Si O O O Si Si O O Si O O O Si O Si O Si Si Si O O O Si Si O O O Si O O O O O O O Si O O O O O O O O O Hf Hf O O O O O O O O Hf O O O O O O O Hf O O O O O O Hf Hf O O O O Hf O Hf Hf O O O Hf Hf O O O O Hf O O O Hf O Hf O O O Hf Hf Hf O Hf O Hf O Hf Hf Hf Hf O O Hf O Zr O O Zr O O O O Gd Zr O Zr O O Zr O O O O Zr O Gd", "tags": "10000011001001100010110110111100101010111001000100110000111000100000101021221112222212211222121221111221111112211112122111212222222222111122111111111111111111111111111", "positions_angstrom": [[8.423, 9.215, 9.542], [5.124, 1.172, 6.138], [5.323, 3.706, 8.476], [8.865, 1.651, 5.841], [7.66, 2.62, 6.36], [10.136, 1.412, 6.811], [7.451, 3.322, 12.312], [3.635, 0.391, 10.389], [8.237, 4.099, 6.108], [4.528, 6.225, 8.482], [3.705, 6.732, 14.335], [8.641, 9.618, 7.968], [7.549, 8.554, 5.116], [3.257, 0.948, 11.864], [1.746, 4.707, 11.915], [0.167, 6.698, 8.502], [8.772, 8.165, 7.266], [3.753, 8.69, 8.943], [2.875, 9.964, 9.285], [9.89, 0.076, 7.69], [9.496, 4.398, 9.988], [4.252, 0.636, 13.052], [0.75, 8.021, 7.706], [2.48, 7.538, 13.633], [1.422, 9.176, 11.578], [2.434, 0.303, 8.002], [7.5, 8.078, 10.34], [7.434, 8.521, 11.881], [2.195, 3.639, 10.838], [3.224, 4.246, 9.768], [5.025, 7.752, 8.527], [9.002, 6.321, 5.298], [6.338, 1.932, 10.23], [10.246, 2.674, 7.84], [10.106, 6.145, 13.741], [6.013, 2.256, 8.673], [10.442, 8.87, 12.017], [3.163, 4.462, 7.079], [10.026, 2.937, 9.512], [1.301, 1.506, 16.288], [7.59, 0.78, 12.314], [3.552, 1.296, 5.758], [1.809, 5.321, 6.776], [1.863, 0.119, 12.353], [9.44, 5.14, 6.326], [1.423, 5.681, 8.33], [2.34, 0.419, 6.392], [9.338, 5.839, 10.692], [8.935, 7.883, 5.658], [7.305, 10.165, 7.244], [1.522, 9.449, 10.012], [9.508, 5.896, 12.269], [4.047, 4.688, 8.471], [1.264, 8.144, 6.157], [5.156, 1.198, 7.776], [0.493, 4.634, 6.056], [6.057, 8.099, 9.674], [7.6, 2.077, 11.285], [8.985, 1.965, 10.36], [9.471, 5.82, 7.804], [0.996, 1.225, 5.986], [10.416, 8.448, 5.253], [7.935, 6.517, 10.264], [2.024, 6.709, 5.91], [6.22, 2.295, 5.648], [6.49, 9.203, 6.195], [7.465, 2.416, 7.964], [5.609, 8.139, 7.051], [10.42, 6.894, 10.055], [2.268, 9.375, 5.87], [1.028, 2.772, 10.095], [5.518, 10.246, 5.461], [4.481, 5.309, 23.233], [2.931, 7.036, 17.411], [6.966, 10.558, 21.466], [8.441, 3.558, 22.853], [9.48, 7.069, 19.081], [3.102, 8.808, 19.443], [8.295, 8.83, 19.369], [1.716, 3.555, 21.467], [4.483, 8.807, 23.23], [6.963, 3.559, 21.47], [9.688, 3.567, 21.265], [4.484, 1.808, 23.23], [5.567, 1.847, 19.716], [5.851, 5.309, 21.76], [4.441, 10.56, 21.273], [3.009, 3.529, 17.82], [3.032, 2.539, 11.752], [1.716, 7.055, 21.469], [2.041, 1.803, 23.28], [9.736, 1.81, 23.219], [6.489, 1.917, 15.22], [0.602, 5.306, 21.752], [6.057, 3.572, 17.697], [7.295, 8.809, 23.281], [2.04, 5.303, 23.282], [8.372, 5.232, 18.71], [5.888, 0.241, 17.784], [5.46, 7.134, 17.477], [4.505, 3.549, 19.168], [0.605, 8.804, 21.75], [4.437, 7.06, 21.275], [8.391, 1.841, 18.984], [0.282, 8.634, 19.634], [5.631, 5.348, 19.515], [9.48, 3.584, 19.228], [0.374, 3.613, 17.748], [9.278, 8.823, 15.789], [0.606, 1.804, 21.749], [7.296, 1.807, 23.28], [5.652, 8.752, 19.568], [6.952, 5.134, 15.618], [9.46, 10.525, 19.168], [4.192, 7.044, 19.21], [2.041, 8.806, 23.281], [8.794, 2.743, 16.432], [6.965, 7.058, 21.471], [1.718, 10.556, 21.464], [1.746, 5.273, 17.853], [9.817, 4.742, 14.479], [0.748, 10.585, 18.322], [9.734, 5.31, 23.226], [1.617, 1.951, 18.169], [9.736, 8.807, 23.221], [8.442, 7.056, 22.854], [4.436, 3.564, 21.275], [9.688, 7.059, 21.265], [7.294, 5.308, 23.283], [3.186, 3.554, 22.859], [8.442, 10.557, 22.851], [5.853, 1.808, 21.759], [9.692, 10.559, 21.265], [3.188, 10.554, 22.856], [0.418, 6.96, 17.71], [6.78, 5.519, 17.475], [1.678, 4.669, 15.859], [1.594, 8.737, 17.951], [3.188, 7.054, 22.859], [5.854, 8.809, 21.758], [4.384, 10.527, 19.194], [0.285, 5.293, 19.634], [4.855, 3.926, 13.831], [4.011, 8.118, 15.983], [0.685, 9.195, 16.161], [0.156, 3.295, 15.567], [2.644, 8.921, 14.542], [3.071, 5.409, 19.396], [6.668, 3.72, 14.192], [3.282, 9.652, 17.057], [0.294, 1.998, 19.717], [8.257, 7.457, 17.224], [2.489, 8.044, 12.092], [6.016, 10.595, 14.137], [8.8, 9.686, 12.75], [3.144, 1.57, 19.351], [6.814, 8.914, 17.837], [10.13, 10.452, 14.251], [7.89, 9.5, 14.5], [7.195, 1.884, 17.213], [1.21, 6.539, 13.823], [8.469, 10.235, 17.234], [9.42, 7.422, 14.435], [5.702, 9.047, 15.741], [1.436, 10.82, 14.674], [1.279, 2.42, 14.08], [2.702, 4.322, 13.844]]}, "run_times": ["melt and quench of 2 cells with the learned potential PET-MAD, 64 runs (167 atoms): 2,199 to 8,080 s each on 4 vCPUs (AMD EPYC, Intel Xeon).", "r²SCAN relaxation in VASP, 128 runs (167 atoms): 835 to 5,429 s each on 16 vCPUs (AMD EPYC, Intel Xeon).", "HSE06 single point in VASP, 4 runs (167 atoms): 1,705 to 3,071 s each on 16 vCPUs (AMD EPYC, Intel Xeon)."]}